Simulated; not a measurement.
{"formula": "Zn2TeS", "space_group": "Cm", "property": "lattice thermal conductivity", "of": {"temperature_K": 600}, "method": {"name": "the phonons' Boltzmann equation with three-phonon, four-phonon and isotope scattering, and wave-like tunnelling between branches, on forces from r²SCAN", "program": "The DFT code, phono3py 4.13 and FourPhonon 1.3, with our own scripts for the force constants", "known_error": "In our test of r²SCAN near 300 K on 7 crystals with such strongly damped phonons, it was typically a factor of 1.4 from the measured value, and mostly too low."}, "notes": ["Te and S are ordered here on sites with like surroundings, over which a real sample may mix them at random. The conductivity is the ordered model's. Scattering by disorder is left out, so the disordered alloy's may be several times lower, above all where it mixes unlike masses.", "The conductivity is a mean over directions, for the perfect lattice as it is at 0 K, whether or not that survives to this temperature.", "The force constants were fitted to the forces in 178 randomly displaced supercells, with Born charges found by perturbation theory with r²SCAN.", "The strongest bonds set the cubic forces' share, which says little of a loosely held atom.", "The carriers' medians are weighted by the heat that each mode carries, and that of the free path needn't be the product of the other two. These medians follow whichever modes still carry the heat, so more scattering can raise them.", "Branches are counted from the lowest at each wavevector.", "The phonons' mesh has 1,350 wavevectors, and a listed mode's share of the heat is that of all its equivalent wavevectors together. The modes nearest Γ also stand for the longer waves that the mesh misses, so their shares, and those of the lowest frequencies, depend on the mesh. The four-phonon rates are sampled at random, so the lifetime and share of a mode that is scattered mostly that way can be far off.", "Tunnelling between branches is in the conductivity, and is left out of the shares of the heat and of the medians.", "The grains' walls are taken to scatter every phonon. The values by axis within one grain have the bulk crystal's tunnelling.", "An element's sites are numbered in the order in which the structure lists them.", "Wavevectors q are in the reciprocal axes of the conventional cell.", "The values leave out spin–orbit coupling.", "The remaining notes are on the crystal's structure and ground state.", "The gap in r²SCAN is typically 20 to 30% too narrow, by our tests."], "caution": "Some of these results are doubtful; see the notes after them.", "structure": {"cell": {"a": 13.464, "b": 4.078, "c": 7.037, "beta": 100.39}, "sites": [["Zn", "2a", 0, 0, 0], ["Zn", "2a", 0.2278, 0, 0.748], ["Zn", "2a", 0.4718, 0, 0.4433], ["Zn", "2a", 0.7437, 0, 0.2031], ["Te", "2a", 0.4256, 0, 0.7915], ["Te", "2a", 0.6692, 0, 0.5256], ["S", "2a", 0.1784, 0, 0.0482], ["S", "2a", 0.921, 0, 0.275]], "relaxed_in": "r²SCAN", "starting_structure": "a calculated one from the Alexandria database"}, "values": {"conductivity_W_per_m_K": 4.7, "conductivity_by_axis_W_per_m_K": {"a": 4.4, "b": 5.2, "c": 4.5}, "principal_conductivities_W_per_m_K": [4.1, 4.7, 5.2], "isotopically_pure_conductivity_W_per_m_K": 4.8, "conductivity_in_100_nm_grains_W_per_m_K": 2.7, "conductivity_by_axis_within_one_100_nm_grain_W_per_m_K": {"a": 2.5, "b": 3.1, "c": 2.6}, "frequency_below_which_heat_is_carried_in_100_nm_grains_cm-1": {"50%": 48, "90%": 97}, "percent_of_heat_by_the_lowest_three_branches_in_100_nm_grains": 75, "lattice_thermal_diffusivity_mm2_per_s": 2.7, "isochoric_heat_capacity_MJ_per_m3_K": 1.72, "heat_carriers": {"median_free_path_nm": 71, "median_speed_km_per_s": 2.1, "median_lifetime_ps": 30, "percent_of_heat_capacity_that_carries_half_the_heat": 0.92}, "frequency_below_which_heat_is_carried_cm-1": {"50%": 39, "90%": 69}, "percent_of_heat_by_frequency_cm-1": {"0 to 20": 12, "20 to 40": 40, "40 to 60": 34, "60 to 80": 7, "80 to 100": 2, "100 to 120": 2, "over 120": 4}, "percent_of_heat_by_branch": {"1": 35, "2": 28, "3": 22, "4": 4, "5": 2, "6": 2, "7 to 24": 7}, "modes_that_carry_the_most_heat": [{"branch": 3, "at": "q = (1/5, 1/15, 0)", "equivalent_wavevectors": 4, "frequency_cm-1": 33, "speed_km_per_s": 4.3, "lifetime_ps": 53, "percent_of_heat": 2.1}, {"branch": 3, "at": "q = (0, 1/15, 0)", "equivalent_wavevectors": 2, "frequency_cm-1": 26, "speed_km_per_s": 4.5, "lifetime_ps": 71, "percent_of_heat": 2.0}, {"branch": 3, "at": "q = (1/5, 1/15, −1/9)", "equivalent_wavevectors": 4, "frequency_cm-1": 36, "speed_km_per_s": 4.1, "lifetime_ps": 52, "percent_of_heat": 1.8}, {"branch": 1, "at": "q = (1/5, 1/15, 0)", "equivalent_wavevectors": 4, "frequency_cm-1": 16, "speed_km_per_s": 2.6, "lifetime_ps": 120, "percent_of_heat": 1.8}, {"branch": 3, "at": "q = (0, 1/15, 1/9)", "equivalent_wavevectors": 4, "frequency_cm-1": 36, "speed_km_per_s": 4.5, "lifetime_ps": 39, "percent_of_heat": 1.8}, {"branch": 3, "at": "q = (0, 0, 1/9)", "equivalent_wavevectors": 2, "frequency_cm-1": 24, "speed_km_per_s": 4.6, "lifetime_ps": 57, "percent_of_heat": 1.6}, {"branch": 3, "at": "q = (1/5, 0, 0)", "equivalent_wavevectors": 2, "frequency_cm-1": 25, "speed_km_per_s": 4.8, "lifetime_ps": 50, "percent_of_heat": 1.4}, {"branch": 2, "at": "q = (1/5, 0, 0)", "equivalent_wavevectors": 2, "frequency_cm-1": 11, "speed_km_per_s": 2.3, "lifetime_ps": 200, "percent_of_heat": 1.3}], "heat_capacity_weighted_anharmonic_linewidth_percent_of_frequency": 4.1, "cubic_forces_at_classical_thermal_displacements_percent_of_harmonic": 29, "four_phonon_percent_of_heat_carrying_phonons_scattering": 26, "tunnelling_percent_of_conductivity": 3}, "ground_state": {"method": "r²SCAN", "program": "dft", "energy_above_hull_meV_per_atom": 50, "magnetic_order": "none"}, "notes_on_the_results": {"notes": ["The direction of the lowest principal value lies 35° from the normal to b and c.", "The conductivity would be 41% higher without four-phonon scattering, and unchanged in the relaxation-time approximation.", "Our own correction for the longest sound waves, which phono3py's mesh samples poorly, gives 11% of the conductivity.", "Tunnelling isn't calculated again for the mean values without four-phonon scattering, with one isotope of each element and in grains, but is held at 0.13 W/(m K).", "By the fitted force constants, the lowest optical mode at Γ is 49 cm⁻¹, moving the atoms mostly along b, with 57% of its kinetic energy on Te (34% on Te2 and 23% on Te1) and 41% on Zn (21% on Zn2 and 14% on Zn1); and the lowest mode of the waves that double the cell, at the zone-boundary point q = (1, 0, 0), is 40 cm⁻¹, moving the atoms mostly along b, with 58% of its kinetic energy on Te (56% on Te2) and 40% on Zn (34% on Zn2). Under 40 cm⁻¹ the fit can be off by tens of cm⁻¹, and can hide a weak instability.", "At 600 K its phonons are strongly damped. Heat then also shifts their frequencies, which is left out, and can change the value by a third or more.", "A separate calculation of its harmonic spectrum, by frozen waves, found no imaginary mode at its own wavevectors."]}, "run_times": {"this_property": ["Drawing of randomly displaced supercells: 2 s on 4 vCPUs (AMD EPYC).", "r²SCAN single point, 96 runs: from 7 s (40 atoms, 8 k-points) to 25 s (40 atoms, 3×3×3 k-mesh) on 16 vCPUs (AMD EPYC), summing to 18 min.", "r²SCAN single point, 86 runs: from 14 s (24 atoms, 2×2×2 k-mesh) to 63 s (32 atoms, 2×2×2 k-mesh) on 4 vCPUs (AMD EPYC), summing to 39 min.", "r²SCAN DFPT permittivity and Born charges with their ground state (8 atoms, 80 k-points, 640-point k-mesh for the density and further k-points of its own for the field's response): 1.8 min on 16 vCPUs (AMD EPYC).", "phono3py and FourPhonon, phonon Boltzmann transport with three-phonon scattering and randomly sampled four-phonon processes, after a fit of force constants to given forces (8 atoms, 1,350 three-phonon q-points): 4.7 min on 16 vCPUs (AMD EPYC).", "Together these used 9.2 vCPU-hours."]}}